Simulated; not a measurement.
{"formula": "ZrFe3Ge2", "space_group": "P6_3/mmc", "property": "altermagnetism and spin splitting", "method": {"name": "r²SCAN", "program": "dft", "known_error": "Its classing of a given order agreed with a second analysis for all 137 antiferromagnets in our tests, and r²SCAN overstated the largest splitting by 40% in the one metal that we set against photoemission (Yang et al., arXiv:2405.12575)."}, "notes": ["In the calculated order, spins are parallel out to 4.00 Å, and opposed in all of the Fe2–Fe2 pairs at 4.41 Å and in none of the Fe1–Fe2 pairs at 4.72 Å. An element's sites are numbered as they come in the structure. The real crystal's pattern can be another.", "The remaining notes are on the crystal's structure and ground state.", "r²SCAN puts the magnetic metals Cr, Fe and Co too low in energy beside many of their compounds, so one that has been made can seem unstable, most of all where that element is among its competing phases.", "r²SCAN can give a metal moments that are too large, or that the real one lacks, and can choose the wrong order."], "values": {"is_altermagnet": true, "largest_spin_moment_within_a_sphere_μB": 2.82, "wave_type": "g", "mean_splitting_in_the_top_1_eV_of_filled_states_eV": 0.053, "mean_splitting_in_the_bottom_1_eV_of_empty_states_eV": 0.068, "largest_splitting_in_those_filled_states_eV": 0.532, "largest_spin_polarisation_of_a_current_percent": 0, "is_clearly_below_other_sorts_of_order": true, "best_other_order_less_best_altermagnet_meV_per_magnetic_atom": 24}, "structure": {"cell": {"a": 4.002, "c": 12.622}, "sites": [["Zr", "2b", 0, 0, 0.25], ["Fe", "2a", 0, 0, 0], ["Fe", "4f", "1/3", "2/3", 0.0753], ["Ge", "4f", "1/3", "2/3", 0.6214]], "relaxed_in": "r²SCAN", "starting_structure": "a calculated one from the Alexandria database"}, "ground_state": {"method": "r²SCAN", "program": "dft", "energy_above_hull_meV_per_atom": 38, "magnetic_order": "antiferromagnetic"}, "notes_on_the_results": {"notes": ["It is an altermagnet, of g-wave type. No translation or inversion takes one spin's atoms to the other's, but a sixfold screw rotation does. So the two spins' bands are split, with a sign that changes across four surfaces through Γ. Of the orders that were searched, the best that isn't an altermagnet lies 52 meV per Fe higher. An order that alternates from cell to cell is no altermagnet. For each of the 3 distinct ways to double the cell, the one that is most like this order was also run, with no atom moved from this order's own relaxed structure. The lowest of those, which alternates across the (001) planes, lies 24 meV per Fe higher. The energy that is given for the best other order counts the lowest of the doubled cells too.", "The splittings leave out spin–orbit coupling, and are between each band and the same band of the other spin at its k-point. A mean splitting is over a mesh of 1,009 k-points that is skewed to keep off the planes where symmetry allows no splitting. The largest splitting found in the top 1 eV of the filled states is 0.53 eV, between −0.34 and +0.19 eV from the Fermi level, at a point near k = (0.17, 0.01, 0.18). Bands are paired in order of energy, which understates a splitting where they cross. By its symmetry, a current is unpolarised in every direction. Here k is in the reciprocal axes of the conventional cell."]}, "run_times": {"this_property": ["r²SCAN single point with band energies (12 atoms, 576 k-points, bands at 504 k-points, spin-polarised): 51 s on 16 vCPUs (AMD EPYC).", "r²SCAN single point, 4 runs (spin-polarised): from 11 s (12 atoms, 400 k-points) to 60 s (24 atoms, 200 k-points) on 16 vCPUs (AMD EPYC), summing to 2.6 min.", "Together these used 55 vCPU-minutes."]}}